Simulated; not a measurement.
{"material": "amorphous Sn₅₉Zn₄₁ oxide", "family": "amorphous oxide semiconductors", "design": {"base": "Sn", "second": "Zn", "second_percent": 41, "third": null, "third_percent": 0, "fourth": null, "fourth_percent": 0}, "nominal_atomic_percent": {"O": 61.39, "Sn": 22.78, "Zn": 15.83}, "method": "One cell of this glass, which learned potentials quenched from the melt and DFT then relaxed. One cell's values scatter about the glass's. Springs kept the hot anions from pairing. So fast a quench leaves more disorder than a real glass has, and the composition may really crystallise or unmix. VASP then calculated the cells in r²SCAN+rVV10 at one k-point, without spin. A cell counts as relaxed if no force is over 0.15 eV/Å. A learned potential proposes how the ions follow a strain or a field, and directions in which it slides are pinned. That can leave one cell's modulus a fifth too high. The moduli are Voigt's averages, an upper bound. Neighbours are counted within 1.32 times the cation's usual distance to its three nearest anions, and their means are over the cations. The mean bond length averages each kind of bond's median. The formation energy is from the elements' crystals and molecules, whose runs had their own cutoff and k-meshes, with no correction. The electrons' responses are plain r²SCAN's. ε∞ is from our DFT code, by perturbation theory on a 3×3×3 mesh, with the cells as VASP had relaxed them. The ions' part of κ is VASP's, with Born charges from a finite field at one k-point. The spectrum is VASP's, of independent electrons on a 3×3×3 mesh, with the empty bands raised by HSE06's shift. Tauc's line is fitted where α is 30,000 to 200,000 per cm, and no gap is given where it ends well below the cells' lowest transitions. The index is at 633 nm, from our DFT code's ε∞, with that spectrum's dispersion.", "check_against_measurements": {"summary": "Against measurements on dense films and bulk glasses of oxides and oxynitrides, this method's mean error, and its root-mean-square error in a change, were: density 1% low and 5% (45 cases); Young's modulus 18% low and 21% (29 cases); index 1% high and 3% (34 cases); dielectric constant κ 3% low and 37% (76 cases); Tauc gap 13% low and 23% (31 cases, and 1 with no value). Over amorphous materials of all sorts, they were 1% high and 2% for 50 bond lengths, and 1% high and 13% for 53 coordination numbers. No formation energy or thermal conductivity was compared. Those cases had ε∞ from VASP's finite field at one k-point, so the index and κ with our DFT code's ε∞ haven't been compared with measurements.", "properties": {"density": {"bar": "met", "least_change_taken_as_resolved": "12%"}, "Young's modulus": {"bar": "missed, with an error in a change of 21% (23% among films), against a bar of 11% and 64% for predicting no change", "least_change_taken_as_resolved": "26%"}, "refractive index": {"bar": "missed, with an error in a change of 4.1% among films, against a bar of 3.5% and 19% for predicting no change", "least_change_taken_as_resolved": "7%"}, "dielectric constant κ": {"bar": "missed, with an error in a change of 37% (45% among films), against a bar of 15% and 90% for predicting no change", "least_change_taken_as_resolved": "57%"}, "mean bond length": {"bar": "missed, with an error in a change of 2.7% among films, against a bar of 2% and 22% for predicting no change", "least_change_taken_as_resolved": "4%"}, "mean coordination number": {"bar": "missed, with an error in a change of 13% (15% among films), against a bar of 10% and 69% for predicting no change", "least_change_taken_as_resolved": "17%"}}}, "atoms_in_the_cell": {"O": 62, "Sn": 23, "Zn": 16}, "density_g_per_cm3": 6.441, "youngs_modulus_gpa": 125.139, "mean_coordination": 5.385, "mean_bond_length_angstrom": 2.057, "formation_energy_ev_per_atom": -1.702, "static_dielectric_constant": 17.371, "refractive_index": 2.171, "bulk_modulus_gpa": 126.194, "shear_modulus_gpa": 46.878, "electronic_dielectric_constant": 4.416, "hse06_gap_between_levels_at_gamma_ev": 2.04, "failures": [], "structure_from_the_learned_potential": {"cubic_cell_side_angstrom": 10.738, "positions_angstrom": {"O": [[7.686, 8.32, 9.9], [7.232, 0.126, 9.452], [8.575, 4.511, 7.204], [4.727, 0.805, 4.292], [2.102, 1.358, 9.75], [10.244, 0.604, 9.992], [5.78, 9.094, 3.552], [7.17, 1.622, 3.528], [2.002, 9.469, 8.965], [0.826, 6.816, 1.763], [2.339, 6.675, 10.105], [1.864, 1.68, 7.026], [0.107, 4.024, 5.599], [5.834, 5.395, 10.294], [6.839, 5.079, 1.973], [8.606, 5.906, 9.538], [2.655, 4.702, 5.86], [8.03, 3.148, 9.583], [5.612, 2.244, 9.06], [1.626, 6.782, 4.49], [8.44, 1.778, 1.231], [2.761, 7.456, 7.291], [3.943, 8.956, 0.948], [10.197, 10.275, 7.32], [6.203, 7.702, 1.222], [7.459, 10.222, 6.544], [1.379, 9.402, 1.171], [7.16, 4.042, 4.549], [0.231, 9.585, 4.219], [7.045, 2.281, 6.573], [4.578, 0.285, 7.173], [5.988, 2.771, 1.3], [8.32, 9.323, 4.28], [6.155, 10.681, 1.211], [4.455, 3.802, 3.293], [5.921, 5.16, 7.162], [3.312, 3.597, 0.422], [3.233, 0.74, 1.689], [9.071, 9.631, 1.489], [0.078, 3.948, 0.058], [10.368, 8.127, 9.715], [9.225, 6.202, 4.738], [4.363, 2.663, 6.044], [3.803, 6.103, 1.963], [2.538, 9.827, 6.197], [1.602, 4.122, 2.906], [9.662, 3.776, 2.796], [1.968, 1.392, 4.213], [0.689, 1.518, 2.064], [4.455, 10.453, 9.665], [4.222, 6.63, 4.466], [4.843, 8.523, 6.213], [7.515, 7.402, 6.961], [10.482, 7.371, 7.142], [9.022, 6.682, 1.671], [9.707, 1.552, 4.969], [6.85, 6.985, 4.418], [2.966, 3.935, 8.421], [0.649, 5.234, 8.432], [2.97, 9.306, 3.46], [10.513, 2.684, 8.037], [5.035, 8.079, 9.016]], "Sn": [[2.992, 8.08, 5.205], [6.921, 1.759, 10.637], [5.788, 2.542, 4.689], [4.936, 4.484, 1.271], [2.694, 10.447, 10.704], [6.636, 8.772, 5.395], [3.806, 9.247, 7.869], [9.674, 4.225, 9.108], [2.544, 7.507, 1.206], [7.603, 5.654, 5.759], [3.219, 0.959, 5.705], [5.834, 9.151, 10.561], [1.21, 7.427, 8.574], [7.469, 6.375, 0.464], [0.618, 0.764, 8.381], [1.389, 3.709, 7.092], [4.625, 10.366, 2.653], [9.609, 10.387, 5.438], [6.411, 0.773, 7.685], [7.794, 3.314, 2.574], [2.945, 5.185, 3.918], [8.896, 7.6, 8.388], [1.354, 10.591, 2.983]], "Zn": [[7.91, 10.729, 2.518], [3.708, 2.443, 9.441], [2.452, 2.597, 1.986], [10.276, 8.162, 1.097], [8.979, 9.987, 10.349], [9.147, 2.919, 6.168], [5.505, 6.349, 8.595], [5.464, 7.165, 3.005], [4.196, 4.42, 6.908], [10.308, 2.019, 0.608], [10.692, 5.108, 1.902], [1.944, 4.675, 10.095], [8.669, 7.488, 3.426], [0.163, 6.104, 5.524], [0.29, 2.768, 3.925], [6.85, 3.692, 8.104]]}}, "structure_relaxed_by_dft": {"cubic_cell_side_angstrom": 10.712, "positions_angstrom": {"O": [[7.682, 8.348, 9.869], [7.233, 0.156, 9.427], [8.545, 4.507, 7.182], [4.708, 0.801, 4.296], [2.086, 1.363, 9.737], [10.218, 0.611, 10.0], [5.843, 9.111, 3.516], [7.144, 1.594, 3.543], [2.009, 9.435, 8.948], [0.851, 6.799, 1.77], [2.357, 6.651, 10.069], [1.829, 1.67, 7.007], [0.088, 3.991, 5.578], [5.804, 5.362, 10.25], [6.846, 5.032, 1.936], [8.573, 5.936, 9.467], [2.64, 4.678, 5.835], [7.986, 3.2, 9.608], [5.597, 2.264, 9.036], [1.604, 6.77, 4.473], [8.419, 1.775, 1.232], [2.774, 7.416, 7.267], [3.954, 8.932, 0.944], [10.15, 10.218, 7.353], [6.21, 7.669, 1.198], [7.427, 10.195, 6.545], [1.383, 9.383, 1.162], [7.127, 4.032, 4.526], [0.276, 9.54, 4.24], [7.038, 2.288, 6.557], [4.554, 0.292, 7.17], [5.928, 2.723, 1.322], [8.338, 9.262, 4.301], [6.157, 10.663, 1.202], [4.437, 3.783, 3.299], [5.897, 5.172, 7.128], [3.301, 3.583, 0.423], [3.24, 0.745, 1.678], [9.051, 9.568, 1.539], [0.068, 3.965, 0.05], [10.368, 8.102, 9.694], [9.198, 6.157, 4.685], [4.351, 2.657, 6.056], [3.813, 6.077, 1.942], [2.502, 9.804, 6.192], [1.593, 4.118, 2.886], [9.647, 3.744, 2.792], [1.974, 1.393, 4.195], [0.682, 1.5, 2.064], [4.461, 10.454, 9.654], [4.203, 6.631, 4.44], [4.818, 8.534, 6.166], [7.514, 7.406, 6.912], [10.46, 7.382, 7.095], [9.023, 6.63, 1.635], [9.692, 1.51, 4.974], [6.819, 6.959, 4.39], [2.942, 3.929, 8.402], [0.632, 5.243, 8.391], [2.99, 9.29, 3.453], [10.463, 2.678, 8.032], [5.044, 8.084, 8.977]], "Sn": [[2.963, 8.065, 5.188], [6.896, 1.763, 10.623], [5.75, 2.546, 4.673], [4.928, 4.459, 1.263], [2.697, 10.427, 10.673], [6.629, 8.74, 5.388], [3.794, 9.224, 7.839], [9.632, 4.241, 9.076], [2.562, 7.481, 1.188], [7.586, 5.64, 5.731], [3.202, 0.958, 5.706], [5.836, 9.141, 10.532], [1.212, 7.388, 8.536], [7.459, 6.334, 0.436], [0.601, 0.764, 8.38], [1.37, 3.701, 7.072], [4.634, 10.358, 2.647], [9.615, 10.325, 5.451], [6.392, 0.785, 7.669], [7.783, 3.279, 2.585], [2.927, 5.178, 3.905], [8.881, 7.661, 8.346], [1.359, 10.552, 2.971]], "Zn": [[7.87, 10.647, 2.576], [3.696, 2.44, 9.422], [2.454, 2.583, 2.005], [10.278, 8.133, 1.082], [8.951, 9.988, 10.384], [9.099, 2.889, 6.153], [5.454, 6.332, 8.58], [5.448, 7.168, 2.979], [4.177, 4.425, 6.902], [10.286, 2.055, 0.623], [10.654, 5.102, 1.9], [1.938, 4.657, 10.081], [8.648, 7.457, 3.378], [0.145, 6.077, 5.504], [0.288, 2.742, 3.916], [6.814, 3.707, 8.099]]}}, "run_times": ["r²SCAN response to a field in our DFT code, 4 runs (101 atoms): 26 to 30 s each on one H100."]}